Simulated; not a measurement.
{"formula": "ScFeCo2C", "space_group": "P4/mmm", "property": "Bader charges", "method": {"name": "r²SCAN, with Bader's analysis of the density", "program": "our DFT code", "known_error": "In our tests on over 100 crystals, our DFT code's and VASP's mean charges of an element differed by 0.01 e in the median, and by about 0.3 e at most, in perchlorates, where our DFT code's match a calculation with all the electrons."}, "notes": ["A Bader charge is not an oxidation state: in a salt it's usually smaller, and in an alloy it also counts how the atoms share the space.", "Our own script averages the atoms' charges, and gives any maximum of the density on a bond between two like atoms of a non-metal or metalloid to those atoms.", "Electrons between the atoms, as in an electride, count as an atom's unless the density has a maximum there.", "The remaining notes are on the crystal's structure and ground state.", "r²SCAN puts the magnetic metals Cr, Fe and Co too low in energy beside many of their compounds, so one that has been made can seem unstable, most of all where that element is among its competing phases.", "r²SCAN can give a metal moments that are too large, or that the real one lacks, and can choose the wrong order."], "caution": "The crystal's structure or ground state is in some doubt; see the notes after the results.", "values": {"mean_charges_e": {"Sc": 1.52, "Fe": 0.08, "Co": -0.13, "C": -1.35}, "mean_basin_volumes_Å3": {"Sc": 9.9, "Fe": 12.3, "Co": 12.7, "C": 8.8}}, "structure": {"cell": {"a": 3.835, "c": 3.831}, "sites": [["Sc", "1a", 0, 0, 0], ["Fe", "1c", 0.5, 0.5, 0], ["Co", "2e", 0, 0.5, 0.5], ["C", "1d", 0.5, 0.5, 0.5]], "relaxed_in": "r²SCAN", "starting_structure": "a calculated one from the Alexandria database"}, "ground_state": {"method": "r²SCAN", "program": "our DFT code", "energy_above_hull_meV_per_atom": 224, "magnetic_order": "antiferromagnetic"}, "notes_on_the_results": {"notes": ["The remaining notes are on the crystal's structure and ground state.", "In its magnetic order, a distortion shifts atoms by up to 0.03 Å, which is averaged out in the structure that is given."]}, "run_times": {"this_property": ["Our DFT code, r²SCAN single point with Bader charges (10 atoms, 810 k-points, spin-polarised): 1.9 min on 4 vCPUs (AMD EPYC)."]}}